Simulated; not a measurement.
{"reaction": "[Sn(NH₃)₂(H₂O)₂]²⁺ + NH₃ ⇌ [Sn(NH₃)₃(H₂O)₂]²⁺", "what": "Binding of NH₃, to give Sn(II) with 3 × ammonia, at a net charge of +2", "ligand": {"name": "ammonia", "as_a_neutral_molecule": "NH₃", "SMILES_without_its_movable_protons,_and_with_its_donors_numbered": "[NH3:1]"}, "about": "An equilibrium in water at 25 °C and infinite dilution, of the sort that decides what wet etches, cleans and polishes dissolve and keep in solution. A complex here has one central atom, and is given in its lowest form found, with whatever number of bound waters that has. Ions and ligands are crossed to fill series, so many of these species would really precipitate, polymerise or react further, or form too slowly to be seen, and none of that is considered.", "series": ["Binding of NH₃, to give M(II) with 3 × ammonia, at a net charge of +2", "Binding of L, with a charge of 0, to give Sn(II) with 3 × L, at a net charge of +2", "Binding of NH₃, to give Sn(II) with n × ammonia, at a net charge of +2"], "method": {"solvent": "There are two models of the water, both inside a continuum. The fuller one gives each solute 12 explicit outer waters, beyond any that are bound to its centre. The other has no outer waters. The continuum has no hydrogen bonds, and hydrates small or highly charged ions too weakly, so without outer waters a reaction that neutralises charge is often too favourable by many powers of ten.", "structures": "The learned potential OrbMol-v2, with a cheap continuum and corrections from DFT, searched the number of bound waters, the donors, the protons' places, the shape and the conformation. The lowest forms were then relaxed in B3LYP-D4 by PySCF, in C-PCM water with SMD's radii, with def2-SVP on H to F, def2-TZVP on heavier atoms (less the main groups' f functions), and diffuse functions on N, chalcogens and halogens. They were ranked by their free energy in ωB97M-V, the main method, less 8 kJ/mol for each bound water, which is our estimate of its gain from outer waters. The lowest was given outer waters, as were any close second and any likely form with one or two more bound waters, which may last only among outer ones. The lowest of those was then taken, by that method and the potential's vibrations, or by DFT's own where those were in doubt. It's used in every method. The model with no outer waters uses the form from which that cluster was begun, which needn't be its own lowest. Except under its clusters, a species is described below as it is with no outer waters.", "outer_waters": "The learned potential searched about 250 arrangements of the outer waters on that form, and B3LYP-D4 relaxed the whole of the likeliest cluster in which the solute keeps its protons and ligands. Its vibrations are from one-sided differences of DFT's forces, less the potential's estimate of their anharmonic error. A solute X has the chemical potential of X(H₂O)₁₂, less that of (H₂O)₁₂ at a twelfth of the liquid's concentration. One minimum so stands for the liquid's many arrangements. Bound waters may come off as it relaxes, which leaves more than 12 outer ones, and those further ones are subtracted at water's own chemical potential. The solute's conformation isn't searched again among the waters, so it may keep an inner hydrogen bond that they would really open. A free ligand, or an ion with only water's ligands, usually has the mean of two or three independent searches. Any CCSD(T) value with outer waters is ωB97M-V's, plus what CCSD(T) changes in the reaction without them, in which each proton is for this counted as H₃O⁺ less H₂O. There is none if a species has another form among the waters.", "free_energies": "All methods share the terms for nuclear motion: a rigid rotor with B3LYP-D4's unscaled harmonic vibrations, from differences of its forces, with Grimme's free-rotor entropy for modes under about 100 cm⁻¹. Small imaginary wavenumbers, which waters' nearly free turns often give, count as real. The terms include the spin's multiplicity and the symmetry number, which for a complex and its clusters is that of its donors on the nearest ideal polyhedron, halved if it's chiral and its ligand isn't. A linear complex has the whole molecule's, if that is larger. Other forms, conformers and orbital degeneracy aren't counted. Solutes are at 1 mol/L, and water is the pure liquid.", "energies": "Final energies are single points by PySCF, in the def2-TZVPD basis with density fitting, in SMD's continuum of water at 25 °C, with SMD18's radii for Br and I and at least 2 Å for each metal. Elements past Kr have def2's scalar-relativistic core potentials, and there is no other relativity, no spin–orbit coupling and no counterpoise correction. The second continuum is C-PCM, with 1.2 times the van der Waals radii (1.32 Å for H, and at least 2.4 Å for metals) and no surface tensions. The values in a vacuum are on the same structures. There most ions with two or more negative charges don't bind their last electrons, which only the basis holds in. CCSD(T) is a composite estimate of its basis limit in a vacuum, with ωB97M-V's solvation energy added: Hartree–Fock in quadruple zeta, MP2's correlation extrapolated from triple and quadruple zeta (both by PySCF), and Psi4's DLPNO-CCSD(T) less its local MP2 in triple zeta, with its normal cut-offs, but for a tight one on pairs and looser ones on triples. The bases are jun-cc-pV(n+d)Z for H, B to F and Al to Cl, cc-pwCVnZ for the d block, and aug-cc-pwCVnZ less its highest diffuse shell for the heavier p block, with core potentials from Cu on. The d block's outer cores and the heavier p block's d shells are correlated, and other cores are frozen. On 14 small reactions of ours, the local approximation was 0.014 eV (0.6% of their mean size) from canonical CCSD(T) on average, and at most 0.04 eV (3%), and bound every complex a little too weakly.", "water": "With outer waters, a water molecule's chemical potential is the step from (H₂O)₁₂ to (H₂O)₁₃, by the means of about 16 searches of each. Without them, it's that of one molecule in the continuum, at 55.34 mol/L.", "properties": "Charges, spins and Wiberg's bond orders are of ωB97M-V's orbitals in SMD, in intrinsic atomic orbitals that are built on the free atoms' Hartree–Fock orbitals. The frontier levels are that calculation's too, where the lowest empty one is often a diffuse state, and the dipole is about the centre of mass.", "tests": "Of 464 species that were searched again with twice the starts, 13 came out over 14 kJ/mol lower with outer waters, which is 2.5 powers of ten in a constant, and 13 as much higher. The largest fall was 25 kJ/mol. Of 925 searches of outer waters on ions that had several, 1 ended over 25 kJ/mol above their middle one, or the lower of two. Such a stray is left out, but wouldn't be noticed in a complex with a ligand, which nearly always has only one. In 189 reactions with no outer waters, ωB97M-V/def2-QZVPPD was 2.9 kJ/mol from the main method on average (4.2% of their free energies' mean size). In 189 reactions with no outer waters, ωB97M-V by Psi4 was 0.9 kJ/mol from the main method on average (1.3% of their free energies' mean size).", "runs": "The runs below include those on rival forms, whose warnings needn't apply to the forms that are used."}, "results": [{"model": "with 12 outer waters", "equation": "[Sn(NH₃)₂(H₂O)₂]²⁺ + NH₃ ⇌ [Sn(NH₃)₃(H₂O)₂]²⁺", "known_error": "Against 553 binding constants that were measured, or follow from measured constants, ωB97M-V's values with 12 outer waters were 2.5 powers of ten off on average (50% of their mean size), with a mean error of +1.8. The other methods' average misses were: PBE0-D3(BJ) 3.3, r²SCAN-D4 2.9, CCSD(T) 2.5 (on 131). Between like-charged cases that differ only in the ion or the ligand, the 2741 changes were off by 67% of their measured mean size, and 92% of the 1754 of a power of ten or more had the right sign. Within one oxidation state, the 2708 changes were off by 67% of their measured mean size, and 92% of the 1736 of a power of ten or more had the right sign. The check of ωB97M-V, whose marks were 2 powers of ten, 50% and 85%, was missed. For the 270 with a ligand that we class, like this one, as binding by one donor, the mean error was +0.3, with a standard deviation of 1.9. For the 78 with this case's charges, the mean error was +2.4, with a standard deviation of 1.8. For the 15 with this ion, the mean error was +0.1, with a standard deviation of 3.9. For the 23 with this ligand, the mean error was +1.3, with a standard deviation of 1.1.", "scatter": "Independent searches of one solute's outer waters scatter by about 6 kJ/mol, which here is a standard deviation of about 1.5 in the value.", "log₁₀ K of binding": {"ωB97M-V": 2.1, "PBE0-D3(BJ)": 2.4, "r²SCAN-D4": 1.8, "CCSD(T)": 1.9}, "agreement": "The 4 methods agree in sign, and span 0.6, or 29% of ωB97M-V's value. They share the structures and the model of the water, whose errors aren't in that spread."}, {"model": "with no outer waters", "equation": "[Sn(NH₃)₂(H₂O)₂]²⁺ + NH₃ ⇌ [Sn(NH₃)₃(H₂O)₂]²⁺", "known_error": "Against 553 binding constants that were measured, or follow from measured constants, ωB97M-V's values with no outer waters were 9.3 powers of ten off on average (185% of their mean size), with a mean error of +9.3. The other methods' average misses were: PBE0-D3(BJ) 10.0, r²SCAN-D4 10.1, LC-ωPBE-D3(BJ) 10.4, CCSD(T) 9.1 (on 188). Between like-charged cases that differ only in the ion or the ligand, the 2741 changes were off by 121% of their measured mean size, and 93% of the 1754 of a power of ten or more had the right sign. Within one oxidation state, the 2708 changes were off by 120% of their measured mean size, and 93% of the 1736 of a power of ten or more had the right sign. The check of ωB97M-V, whose marks were 2 powers of ten, 50% and 85%, was missed. For the 270 with a ligand that we class, like this one, as binding by one donor, the mean error was +6.9, with a standard deviation of 5.1. For the 78 with this case's charges, the mean error was +4.3, with a standard deviation of 3.5. For the 15 with this ion, the mean error was +10.8, with a standard deviation of 7.8. For the 23 with this ligand, the mean error was +3.0, with a standard deviation of 1.5.", "log₁₀ K of binding": {"ωB97M-V": 3.3, "PBE0-D3(BJ)": 3.9, "r²SCAN-D4": 3.7, "LC-ωPBE-D3(BJ)": 3.9, "CCSD(T)": 3.1}, "agreement": "The 5 methods agree in sign, and span 0.8, or 24% of ωB97M-V's value. They share the structures and the model of the water, whose errors aren't in that spread.", "in_another_continuum": {"ωB97M-V in C-PCM": 5.3}}], "free_energy's_parts_kJ_per_mol": {"ωB97M-V energy in a vacuum": -99.3, "ωB97M-V SMD solvation": 47.6, "B3LYP-D4 nuclear motion, with spin and symmetry": 32.9, "total with no outer waters": -18.9, "ωB97M-V change to the model with outer waters": 6.8, "total with 12 outer waters": -12.1}, "second_search": {"about": "The species were searched again, with twice the starts and other random numbers, and their outer waters once more. The record's other values are the first search's.", "equation": "[Sn(NH₃)₂(H₂O)₂]²⁺ + NH₃ ⇌ [Sn(NH₃)₃(H₂O)]²⁺ + H₂O", "ωB97M-V's log₁₀ K of binding": {"with 12 outer waters": 2.9, "with no outer waters": 4.2}, "ωB97M-V_free_energy_above_the_first_search's_form_with_no_outer_waters_kJ_per_mol": {"[Sn(NH₃)₂(H₂O)₂]²⁺": -1.1, "NH₃": 0.0, "[Sn(NH₃)₃(H₂O)₂]²⁺": -6.4}}, "species": [{"species": "[Sn(NH₃)₂(H₂O)₂]²⁺", "spin": "singlet", "coordination_number": 4, "shape": "distorted seesaw", "bonds_to_the_centre": [{"donor": "NH₃", "B3LYP-D4_lengths_Å": [2.307, 2.311], "ωB97M-V_bond_orders": [0.48, 0.48]}, {"donor": "H₂O", "B3LYP-D4_lengths_Å": [2.481, 2.503], "ωB97M-V_bond_orders": [0.25, 0.24]}], "ωB97M-V_charges_e": {"Sn": 1.16, "NH₃, on average": 0.28, "H₂O, on average": 0.14}, "most_positive_proton": {"on": "O", "ωB97M-V_charge_e": 0.434, "B3LYP-D4_bond_length_Å": 0.972}, "ωB97M-V_levels_eV": {"highest filled": -9.95, "lowest empty": 0.578}, "ωB97M-V_dipole_D": 6.44, "ωB97M-V_SMD_solvation_energy_kJ_per_mol": -905.9, "CCSD_T1_diagnostic": 0.0115, "B3LYP-D4_zero_point_energy_kJ_per_mol": 326.9, "symmetry_number": 2, "searched": {"relaxations by the learned potential": 352, "constitutions ranked by DFT": 14, "forms that DFT began to relax": 13}, "other_forms": [{"form": "[Sn(NH₃)₂(H₂O)]²⁺", "spin": "singlet", "shape": "trigonal pyramidal", "donors": {"NH₃": 2, "H₂O": 1}, "free_energy_above_it_with_no_outer_waters_kJ_per_mol": {"ωB97M-V": 8.5, "PBE0-D3(BJ)": 7.8, "r²SCAN-D4": 10.7, "LC-ωPBE-D3(BJ)": 5.7}}], "its_clusters_with_outer_waters": [{"hydrogen_bonds_given_to_the_outer_waters": 6, "hydrogen_bonds_taken_from_them": 1, "ωB97M-V_charge_on_them_e": 0.38, "B3LYP-D4_bonds_to_the_centre_Å": {"NH₃": [2.289, 2.352], "H₂O": [2.464, 2.54]}, "ωB97M-V_chemical_potential_less_that_with_no_outer_waters_kJ_per_mol": -6.4}]}, {"species": "NH₃", "spin": "singlet", "most_positive_proton": {"on": "N", "ωB97M-V_charge_e": 0.304, "B3LYP-D4_bond_length_Å": 1.023}, "ωB97M-V_most_negative_donor's_charge_e": -0.91, "ωB97M-V_levels_eV": {"highest filled": -10.225, "lowest empty": 1.528}, "ωB97M-V_dipole_D": 2.06, "ωB97M-V_SMD_solvation_energy_kJ_per_mol": -13.8, "CCSD_T1_diagnostic": 0.0081, "B3LYP-D4_zero_point_energy_kJ_per_mol": 88.7, "symmetry_number": 3, "searched": {"relaxations by the learned potential": 88, "constitutions ranked by DFT": 1, "forms that DFT began to relax": 1}, "its_clusters_with_outer_waters": [{"hydrogen_bonds_given_to_the_outer_waters": 0, "hydrogen_bonds_taken_from_them": 1, "ωB97M-V_charge_on_them_e": -0.11, "ωB97M-V_chemical_potential_less_that_with_no_outer_waters_kJ_per_mol": 13.4}, {"hydrogen_bonds_given_to_the_outer_waters": 0, "hydrogen_bonds_taken_from_them": 1, "ωB97M-V_charge_on_them_e": -0.12, "ωB97M-V_chemical_potential_less_that_with_no_outer_waters_kJ_per_mol": 7.4}, {"hydrogen_bonds_given_to_the_outer_waters": 1, "hydrogen_bonds_taken_from_them": 1, "ωB97M-V_charge_on_them_e": -0.1, "ωB97M-V_chemical_potential_less_that_with_no_outer_waters_kJ_per_mol": 12.0}]}, {"species": "[Sn(NH₃)₃(H₂O)₂]²⁺", "spin": "singlet", "coordination_number": 5, "shape": "irregular, and nearest to square pyramidal", "bonds_to_the_centre": [{"donor": "NH₃", "B3LYP-D4_lengths_Å": [2.311, 2.374, 2.375], "ωB97M-V_bond_orders": [0.47, 0.42, 0.42]}, {"donor": "H₂O", "B3LYP-D4_lengths_Å": [2.794, 2.808], "ωB97M-V_bond_orders": [0.14, 0.13]}], "ωB97M-V_charges_e": {"Sn": 1.07, "NH₃, on average": 0.26, "H₂O, on average": 0.08}, "most_positive_proton": {"on": "O", "ωB97M-V_charge_e": 0.42, "B3LYP-D4_bond_length_Å": 0.97}, "ωB97M-V_levels_eV": {"highest filled": -9.509, "lowest empty": 0.595}, "ωB97M-V_dipole_D": 9.54, "ωB97M-V_SMD_solvation_energy_kJ_per_mol": -872.1, "CCSD_T1_diagnostic": 0.0112, "B3LYP-D4_zero_point_energy_kJ_per_mol": 421.8, "symmetry_number": 1, "searched": {"relaxations by the learned potential": 352, "constitutions ranked by DFT": 14, "forms that DFT began to relax": 13}, "other_forms": [{"form": "[Sn(NH₃)₃(H₂O)]²⁺", "spin": "singlet", "shape": "seesaw", "donors": {"NH₃": 3, "H₂O": 1}, "free_energy_above_it_with_no_outer_waters_kJ_per_mol": {"ωB97M-V": -5.1, "PBE0-D3(BJ)": -6.1, "r²SCAN-D4": -4.7, "LC-ωPBE-D3(BJ)": -7.5}}, {"form": "[Sn(NH₃)₃]²⁺", "spin": "singlet", "shape": "trigonal pyramidal", "donors": {"NH₃": 3}, "free_energy_above_it_with_no_outer_waters_kJ_per_mol": {"ωB97M-V": -4.9, "PBE0-D3(BJ)": -7.3, "r²SCAN-D4": -3.6, "LC-ωPBE-D3(BJ)": -10.2}}], "B3LYP-D4_harmonic_wavenumbers_cm⁻¹": "40 53 66 93 97 99 106 112 124 130 132 160 174 179 261 268 287 296 325 332 349 562 580 587 624 666 671 1208 1211 1250 1572 1574 1574 1576 1578 1580 1584 1585 3438 3439 3443 3552 3553 3557 3558 3559 3560 3759 3760 3839 3839", "B3LYP-D4_atoms_Å": "Sn 0.000 0.000 0.000; N -0.719 -0.805 -2.044; H -1.732 -0.956 -2.081; H -0.476 -0.188 -2.824; H -0.276 -1.710 -2.229; N -2.276 0.604 0.301; H -2.782 0.781 -0.573; H -2.779 -0.138 0.796; H -2.355 1.452 0.871; N -0.027 2.107 -1.096; H -0.724 2.183 -1.845; H -0.220 2.861 -0.429; H 0.887 2.303 -1.513; O 2.202 -0.165 -1.735; O -1.263 -2.462 0.385; H 2.151 0.361 -2.548; H -2.193 -2.521 0.111; H -1.277 -2.669 1.333; H 2.993 0.166 -1.281", "forms_compared_with_outer_waters": {"about": "Each is from its own search, and as DFT left it. Their free energies are by ωB97M-V and the learned potential's vibrations, and are unsure by about 10 kJ/mol. ", "forms": [{"form": "[Sn(NH₃)₃(H₂O)₂]²⁺", "spin": "singlet", "shape": "square pyramidal", "donors": {"NH₃": 3, "H₂O": 2}, "free_energy_kJ_per_mol": 0}, {"form": "[Sn(NH₃)₃(H₂O)]²⁺", "spin": "singlet", "shape": "seesaw", "donors": {"NH₃": 3, "H₂O": 1}, "free_energy_kJ_per_mol": 11}]}, "its_clusters_with_outer_waters": [{"hydrogen_bonds_given_to_the_outer_waters": 7, "hydrogen_bonds_taken_from_them": 2, "ωB97M-V_charge_on_them_e": 0.21, "B3LYP-D4_bonds_to_the_centre_Å": {"NH₃": [2.308, 2.364, 2.377], "H₂O": [2.835, 2.849]}, "ωB97M-V_chemical_potential_less_that_with_no_outer_waters_kJ_per_mol": 11.3}], "the_first_cluster's_B3LYP-D4_atoms_Å": "Sn 0.000 0.000 0.000; N -1.727 0.031 -1.530; H -1.892 0.954 -1.943; H -1.511 -0.612 -2.296; H -2.606 -0.282 -1.113; N -1.703 0.300 1.631; H -2.613 -0.020 1.287; H -1.462 -0.290 2.434; H -1.815 1.261 1.964; N -0.196 2.352 -0.140; H -1.168 2.667 -0.005; H 0.381 2.801 0.576; H 0.120 2.697 -1.052; O 1.037 0.478 -2.611; O -1.377 -2.448 0.382; H 0.641 1.333 -2.929; H -2.330 -2.197 0.432; H -1.279 -2.879 -0.499; H 1.996 0.612 -2.612; O -4.025 -2.705 -2.209; H -4.161 -2.043 -2.905; H -3.072 -2.956 -2.279; O -2.754 2.954 -2.632; H -2.861 3.067 -1.659; H -3.461 2.323 -2.884; O -6.170 -2.075 1.816; H -6.630 -1.218 1.638; H -6.006 -2.082 2.771; O -0.453 -2.322 2.983; H -0.904 -2.983 3.529; H -0.746 -2.511 2.064; O -3.977 -1.532 0.262; H -4.717 -1.825 0.851; H -4.122 -1.974 -0.612; O 0.094 -1.767 -3.837; H 0.465 -0.939 -3.441; H -0.388 -1.480 -4.627; O -7.293 0.323 1.041; H -7.482 0.963 1.745; H -6.501 0.681 0.570; O -0.135 2.805 -3.286; H -1.113 2.835 -3.119; H -0.004 3.172 -4.172; O -1.343 -3.378 -2.208; H -0.803 -2.804 -2.814; H -1.122 -4.292 -2.439; O -4.944 0.999 -0.235; H -4.557 0.110 -0.036; H -4.995 1.027 -1.217; O -4.829 1.098 -3.038; H -4.592 0.236 -3.416; H -5.619 1.378 -3.528; O -3.103 2.976 0.127; H -3.537 3.746 0.525; H -3.792 2.263 0.096"}], "run_times": ["a search by a learned potential (OrbMol-v2, with a cheap continuum), with single points by B3LYP-D4 in C-PCM water in PySCF, 5 runs (3 to 19 atoms): 18 to 158 s each on 8 vCPUs (AMD EPYC, Intel Xeon).", "relaxation of the likeliest forms by B3LYP-D4 in C-PCM water, in PySCF, 8 runs (18 to 22 atoms): 89 to 365 s each on 8 vCPUs (AMD EPYC, Intel Xeon).", "a search by a learned potential (OrbMol-v2, with a cheap continuum), with single points and forces by B3LYP-D4 in C-PCM water in PySCF, 2 runs (18 to 22 atoms): 220 to 294 s each on 8 vCPUs (AMD EPYC).", "relaxation of the likeliest forms by B3LYP-D4 in C-PCM water, in PySCF, 3 runs (3 to 4 atoms): 17 to 25 s each on 4 vCPUs (AMD EPYC).", "vibrations by B3LYP-D4 in C-PCM water, in PySCF, 9 runs (3 to 15 atoms): 5 to 472 s each on 4 vCPUs (AMD EPYC, Intel Xeon).", "def2-TZVPD single points in PySCF, in four functionals in SMD water, and in ωB97M-V also in C-PCM and a vacuum, 19 runs (3 to 19 atoms): 11 to 235 s each on 4 vCPUs (AMD EPYC, Intel Xeon).", "a search for forms with more bound waters by a learned potential (OrbMol-v2, with a cheap continuum), with single points by B3LYP-D4 in C-PCM water in PySCF, 2 runs (18 atoms): 44 to 47 s each on 8 vCPUs (AMD EPYC).", "a search of outer waters by a learned potential (OrbMol-v2, with a cheap continuum), 12 runs (40 to 55 atoms): 514 to 991 s each on 32 vCPUs (AMD EPYC, Intel Xeon).", "relaxation with outer waters by B3LYP-D4 in C-PCM water, in PySCF, 12 runs (40 to 55 atoms): 252 to 989 s each on 16 vCPUs (AMD EPYC, Intel Xeon).", "def2-TZVPD single points in PySCF, in three functionals in SMD water, 8 runs (51 to 55 atoms): 751 to 1,454 s each on 16 vCPUs (AMD EPYC, Intel Xeon).", "vibrations with outer waters by B3LYP-D4 in C-PCM water, in PySCF, 12 runs (40 to 55 atoms): 763 to 1,927 s each on 32 vCPUs (AMD EPYC, Intel Xeon).", "def2-TZVPD single points in PySCF, in three functionals in SMD water, 4 runs (40 atoms): 647 to 699 s each on 8 vCPUs (AMD EPYC).", "vibrations by B3LYP-D4 in C-PCM water, in PySCF, 4 runs (16 to 19 atoms): 127 to 225 s each on 16 vCPUs (AMD EPYC, Intel Xeon).", "a search by a learned potential (OrbMol-v2, with a cheap continuum), with single points by B3LYP-D4 in C-PCM water in PySCF, 2 runs (18 to 19 atoms): 203 to 204 s each on 16 vCPUs (AMD EPYC).", "a search by a learned potential (OrbMol-v2, with a cheap continuum), with single points and forces by B3LYP-D4 in C-PCM water in PySCF, 2 runs (18 to 22 atoms): 194 to 327 s each on 16 vCPUs (AMD EPYC)."]}